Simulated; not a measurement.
{"formula": "IrIn3F", "space_group": "Cmmm", "property": "Bader charges", "method": {"name": "r²SCAN+rVV10, with Bader's analysis of the density", "program": "our DFT code", "known_error": "In our tests on over 100 crystals, our DFT code's and VASP's mean charges of an element differed by 0.01 e in the median, and by about 0.3 e at most, in perchlorates, where our DFT code's match a calculation with all the electrons."}, "notes": ["Sites are numbered by element in the order of the structure's list, and are given only where an element's atoms differ by 0.05 e or more.", "A Bader charge is not an oxidation state: in a salt it's usually smaller, and in an alloy it also counts how the atoms share the space.", "Our own script averages the atoms' charges, and gives any maximum of the density on a bond between two like atoms of a non-metal or metalloid to those atoms.", "Electrons between the atoms, as in an electride, count as an atom's unless the density has a maximum there.", "The values leave out spin–orbit coupling."], "structure": {"cell": {"a": 10.19, "b": 10.235, "c": 5.072}, "sites": [["Ir", "4i", 0, 0.2494, 0], ["In", "2a", 0, 0, 0], ["In", "2b", 0.5, 0, 0], ["In", "4e", 0.25, 0.25, 0], ["In", "4j", 0, 0.3101, 0.5], ["F", "4h", 0.3732, 0, 0.5]], "relaxed_in": "r²SCAN+rVV10", "starting_structure": "a calculated one from the Open Quantum Materials Database"}, "values": {"mean_charges_e": {"Ir": -1.38, "In": 0.74, "F": -0.84}, "charges_of_unlike_sites_e": {"In1": 0.56, "In2": 0.83, "In3": 0.59, "In4": 0.94}, "mean_basin_volumes_Å3": {"Ir": 29.1, "In": 27.9, "F": 17.7}}, "ground_state": {"method": "r²SCAN+rVV10", "program": "our DFT code", "energy_above_hull_meV_per_atom": 131, "magnetic_order": "none"}, "run_times": {"this_property": ["Our DFT code, r²SCAN+rVV10 single point with Bader charges (10 atoms, 320 k-points): 13 s on 16 vCPUs (AMD EPYC)."]}}